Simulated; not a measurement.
{"formula": "MgCrV(PO4)2F2", "space_group": "P-1", "property": "core-level binding energy in X-ray photoemission", "of": {"line": "O 1s"}, "method": {"name": "r²SCAN+U (U = 1 eV on Cr and 1 eV on V) without the valence electrons' spin–orbit coupling, with a core electron taken out of one atom in a supercell of 120 atoms, and the valence electrons relaxed (ΔSCF)", "program": "dft", "known_error": "We have set no line with a U against a measurement. Without one, r²SCAN's own energies in crystals with a gap were usually too high, by up to 1.3 eV for a 1s line and 3.8 for others."}, "notes": ["The spins were started in the crystal's antiferromagnetic order.", "Counted from the valence band's top, an energy tells as much of that top as of the atom's charge, and a spectrum that is counted from the Fermi level would lie higher.", "The sites of O are numbered as the structure lists them, and a value without a site is the mean over its atoms.", "The energies are the calculation's own, with no measured line to set their scale. In the supercell, the DFT code's search for a lower state of the electrons was off. Satellites, vibrations and surfaces are left out.", "The remaining notes are on the crystal's structure and ground state.", "In our tests on oxides, the gap in r²SCAN with a U missed measured ones by 0.5 eV on average, and was about as often too wide as too narrow.", "r²SCAN+U can choose the wrong magnetic order, or give one to a crystal that really has none."], "structure": {"cell": {"a": 5.087, "b": 5.384, "c": 7.277, "alpha": 110.87, "beta": 108.65, "gamma": 91.8}, "sites": [["Mg", "1a", 0, 0, 0], ["Cr", "1c", 0, 0.5, 0], ["V", "1f", 0.5, 0, 0.5], ["P", "2i", 0.3834, 0.6038, 0.7453], ["O", "2i", 0.1791, 0.6812, 0.8688], ["O", "2i", 0.3095, 0.3103, 0.0897], ["O", "2i", 0.3231, 0.3014, 0.6261], ["O", "2i", 0.3466, 0.769, 0.6112], ["F", "2i", 0.1443, 0.8538, 0.2311]], "relaxed_in": "r²SCAN+U (U = 1 eV on Cr and 1 eV on V)", "starting_structure": "a calculated one from the Materials Project"}, "values": {"binding_energy_from_the_valence_band_top_eV": 530.59, "binding_energy_from_the_valence_band_top_by_site_eV": {"O1": 530.92, "O2": 530.96, "O3": 530.25, "O4": 530.24}, "counted_from": "the valence band's top"}, "ground_state": {"method": "r²SCAN+U", "program": "dft", "energy_above_hull_meV_per_atom": 39, "magnetic_order": "antiferromagnetic"}, "notes_on_the_results": {"notes": ["The same calculation in plain r²SCAN gives a mean of 531.06 eV.", "The hole leaves the supercell charged. The DFT code adds 0.52 eV for its periodic images, with the electrons' permittivity of 3.2 to 3.8 that it gives in PBEsol+U."]}, "run_times": {"this_property": ["r²SCAN+U single point (30 atoms, 32 k-points, spin-polarised): 21 s on 16 vCPUs (AMD EPYC).", "PBEsol+U DFPT permittivity and Born charges with their ground state (30 atoms, 64 k-points, further k-points of its own for the field's response, spin-polarised): 2.1 min on 16 vCPUs (AMD EPYC).", "pydefect, image-charge correction: 2 s on 4 vCPUs (AMD EPYC).", "r²SCAN+U ΔSCF core-level binding energy from a ground state and a core-hole run, 4 runs (120 atoms, 8 k-points, spin-polarised): 15 to 22 min each on 16 vCPUs (Intel Xeon), summing to 73 min.", "r²SCAN single point (30 atoms, 32 k-points, spin-polarised): 32 s on 16 vCPUs (AMD EPYC).", "r²SCAN ΔSCF core-level binding energy from a ground state and a core-hole run, 4 runs (120 atoms, 8 k-points, spin-polarised): 13 to 19 min each on 16 vCPUs (Intel Xeon), summing to 65 min.", "Together these used 37 vCPU-hours."]}}